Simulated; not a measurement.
{"formula": "C8H18N2O9", "space_group": "P2/c", "property": "refractive index and optical absorption", "method": {"name": "r²SCAN+rVV10 by independent particles, moved to HSE06's gap, without excitons, local fields, phonons or spin–orbit coupling", "program": "dft", "known_error": "In our tests on three crystals of molecules or rare-gas atoms the refractive index was 6 to 9% too high, partly because their relaxed cells are denser than the measured ones."}, "notes": ["Local fields, which are strong in a molecule or a molecular ion, would lower the index most along its bonds, and can halve the birefringence, though they hardly changed a carbonate's.", "The onsets rest on HSE06's gap, which is too narrow in such crystals, and leave out excitons, which lower a real edge and so take back much of that error, or reverse it. In our two tests, that gap lay 0.3 and 0.4 eV above the measured edge of absorption.", "Coordinates of k are in the reciprocal axes of the conventional cell.", "The remaining notes are on the crystal's structure and ground state.", "In a crystal of molecules, the gap in r²SCAN+rVV10 was typically 35 to 45% narrower than by G₀W₀ in our tests."], "structure": {"cell": {"a": 7.764, "b": 8.768, "c": 10.286, "beta": 121.2}, "sites": [["C", "4g", 0.2038, 0.0479, 0.1818], ["C", "4g", 0.2413, 0.2033, 0.1371], ["C", "4g", 0.2564, 0.0916, 0.6204], ["C", "4g", 0.4666, 0.4583, 0.5477], ["H", "4g", 0.0732, 0.292, 0.718], ["H", "4g", 0.0464, 0.0414, 0.1509], ["H", "4g", 0.1608, 0.485, 0.906], ["H", "4g", 0.2088, 0.3553, 0.5176], ["H", "4g", 0.2243, 0.3545, 0.3606], ["H", "4g", 0.2907, 0.0419, 0.3061], ["H", "4g", 0.3587, 0.0916, 0.0457], ["H", "4g", 0.4496, 0.3526, 0.906], ["H", "4g", 0.5143, 0.4696, 0.3597], ["O", "2e", 0, 0.6416, 0.25], ["O", "4g", 0.1878, 0.3207, 0.1707], ["O", "4g", 0.2029, 0.2193, 0.6413], ["O", "4g", 0.3365, 0.2063, 0.0628], ["O", "4g", 0.3493, 0.072, 0.5502], ["N", "4g", 0.2505, 0.419, 0.453]], "relaxed_in": "r²SCAN+rVV10", "starting_structure": "a measured one from the Crystallography Open Database"}, "values": {"refractive_index_at_long_wavelengths": 1.57, "electronic_permittivity": 2.46, "refractive_index_at_589_nm": 1.58, "refractive_index_at_589_nm_by_polarisation": {"at 58° from a": 1.48, "along b": 1.62, "at 27° from c": 1.65}, "birefringence_at_long_wavelengths": 0.159, "birefringence_at_589_nm": 0.167, "abbe_number": 66, "onset_of_direct_absorption_at_1_per_μm_eV": 6.89, "onset_above_band_gap_eV": 0.17, "onset_of_direct_absorption_at_10_per_μm_eV": 7.66, "direct_absorption_at_589_nm_per_μm": 0, "efficiency_of_an_ideal_solar_cell_0.5_μm_thick_by_direct_absorption_percent": 0.0}, "ground_state": {"method": "r²SCAN+rVV10", "program": "dft", "energy_above_hull_meV_per_atom": 99, "magnetic_order": "none"}, "notes_on_the_results": {"notes": ["Every transition is moved up by 1.36 eV, which makes the least direct gap 6.73 eV, as in HSE06. That is also its band gap, to within 0.02 eV.", "The transition across r²SCAN+rVV10's least direct gap, at a point near k = (0, 0.11, 0), is weak: its Kane energy 2|p|²/m is 0.01 eV, as a mean over polarisations. The first transition at that point whose mean Kane energy is 1 eV or more lies 1.44 eV higher.", "Some polarisation reaches 1 per μm at 6.78 eV, and at 7.02 eV all of them do, a spread of 0.24 eV. The first polarisation lies along c and the last at 19° from a, 80° apart.", "Up to 14 eV, the mean ε₂, smoothed by 0.1 eV, has peaks of 3.8 at 8.4 eV and 2.1 at 10.4 eV.", "The remaining notes are on the crystal's structure and ground state.", "Its volume ends 7% smaller than in the measured structure from which it began. The calculation leaves out thermal and zero-point expansion."]}, "run_times": {"this_property": ["HSE06 single point with band energies (74 atoms, 12 k-points, bands at 9 k-points): 57 s on 16 vCPUs (Intel Xeon).", "r²SCAN+rVV10 single point with independent-particle optics (74 atoms, 36 k-points, 273 bands, k·p interpolation between the k-points): 81 s on 16 vCPUs (Intel Xeon).", "r²SCAN+rVV10 single point with independent-particle optics (74 atoms, 36 k-points, 1 k-point for the optics, 112 empty bands): 47 s on 16 vCPUs (Intel Xeon).", "Together these used 49 vCPU-minutes."]}}